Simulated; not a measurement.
{"formula": "ZnPd2AuO6", "space_group": "Cmmm", "property": "plasma frequency and Fermi velocity", "method": {"name": "r²SCAN", "program": "The DFT code and BoltzTraP2 26.3.1", "known_error": "In our tests on 28 metals, its plasma frequencies missed the measured ones by 13% in the median and were mostly too high, most of all in the magnets Fe and FeSn, at 1.7 and 2.6 times the measured."}, "notes": ["BoltzTraP2 interpolated the bands from 420 irreducible k-points. The sums over the Fermi surface are at 300 K, without spin–orbit coupling. The plasma frequency is Drude's, unscreened. All electrons are taken to have one mean free path λ, which isn't calculated. Correlations that make electrons heavier are left out.", "These are the figures of the magnetic order that is given, and can change much with that order.", "The remaining notes are on the crystal's structure and ground state.", "Without a U, r²SCAN can turn an insulating oxide or halide with moments into a metal.", "r²SCAN can give a metal moments that are too large, or that the real one lacks, and can choose the wrong order."], "structure": {"cell": {"a": 7.051, "b": 9.952, "c": 3.253}, "sites": [["Zn", "2a", 0, 0, 0], ["Pd", "4f", 0.25, 0.25, 0.5], ["Au", "2b", 0.5, 0, 0], ["O", "4j", 0, 0.1481, 0.5], ["O", "8p", 0.2091, 0.3706, 0]], "relaxed_in": "r²SCAN", "starting_structure": "a calculated one, made by putting other elements into a structure from the Materials Project or the Crystallography Open Database and relaxing it with the learned potential PET-OMat"}, "values": {"plasma_frequency_eV": 1.82, "rms_fermi_velocity_1e5_m_per_s": 3.7, "resistivity_times_mean_free_path_1e-16_ohm_m2": 58.2, "lowest_plasma_frequency_eV": 0.57, "highest_plasma_frequency_eV": 2.95, "resistivity_times_mean_free_path_along_best_axis_1e-16_ohm_m2": 23.1, "resistivity_times_mean_free_path_along_worst_axis_1e-16_ohm_m2": 396}, "ground_state": {"method": "r²SCAN", "program": "dft", "energy_above_hull_meV_per_atom": 34, "magnetic_order": "antiferromagnetic"}, "notes_on_the_results": {"notes": ["The plasma frequency is 2.95 eV along c, 0.96 along b and 0.57 along a, with a root mean square of 1.82. On their own k-mesh, these sums have 0.11 states per eV and atom at the Fermi level.", "The resistivity times λ is 23.1 × 10⁻¹⁶ Ω m² along c, 171 along b and 396 along a, with a harmonic mean of 58.2."]}, "run_times": {"this_property": ["r²SCAN single point with band energies, 5 runs (20 atoms, 384 k-points, spin-polarised): from 32 s (bands at 72 k-points) to 78 s (bands at 320 k-points) on 16 vCPUs (AMD EPYC), summing to 4.6 min.", "BoltzTraP2, band interpolation and Boltzmann transport, 3 runs (20 atoms, 10 bands): from 3 s (72 irreducible k-points) to 3 s (420 irreducible k-points) on 4 vCPUs (Intel Xeon), summing to 9 s.", "Together these used 74 vCPU-minutes."]}}